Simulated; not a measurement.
{"formula": "Au2ZnAl", "space_group": "Cm", "property": "Bader charges", "method": {"name": "r²SCAN, with Bader's analysis of the density", "program": "our DFT code", "known_error": "In our tests on over 100 crystals, our DFT code's and VASP's mean charges of an element differed by 0.01 e in the median, and by about 0.3 e at most, in perchlorates, where our DFT code's match a calculation with all the electrons."}, "notes": ["A Bader charge is not an oxidation state: in a salt it's usually smaller, and in an alloy it also counts how the atoms share the space.", "Our own script averages the atoms' charges, and gives any maximum of the density on a bond between two like atoms of a non-metal or metalloid to those atoms.", "Electrons between the atoms, as in an electride, count as an atom's unless the density has a maximum there.", "The values leave out spin–orbit coupling."], "caution": "The crystal's structure or ground state is in some doubt; see the notes after the results.", "values": {"mean_charges_e": {"Au": -1.17, "Zn": 0.53, "Al": 1.81}, "mean_basin_volumes_Å3": {"Au": 22.5, "Zn": 11.9, "Al": 7.3}}, "structure": {"cell": {"a": 9.097, "b": 3.325, "c": 4.4, "beta": 104.63}, "sites": [["Au", "2a", 0, 0, 0], ["Au", "2a", 0.2354, 0, 0.6451], ["Zn", "2a", 0.4927, 0, 0.4886], ["Al", "2a", 0.7384, 0, 0.1532]], "relaxed_in": "r²SCAN", "starting_structure": "a calculated one from the Alexandria database"}, "ground_state": {"method": "r²SCAN", "program": "our DFT code", "energy_above_hull_meV_per_atom": 39, "magnetic_order": "none"}, "notes_on_the_results": {"notes": ["The remaining notes are on the crystal's structure and ground state.", "Another structure of this formula, one from Alexandria in space group P4mm, lies 27 meV per atom below the crystal."]}, "run_times": {"this_property": ["Our DFT code, r²SCAN single point with Bader charges (4 atoms, 3,120 k-points): 22 s on 16 vCPUs (Intel Xeon)."]}}